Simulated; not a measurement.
{"formula": "Sr2Al2Si", "space_group": "C2/m", "property": "orbital make-up of the electronic states", "method": {"name": "r²SCAN, with Löwdin's projections of the states", "program": "our DFT code", "known_error": "In our tests on 61 crystals, our DFT code and VASP agreed within 0.05 eV on a centre and 1 point on a share nine times in ten, but another choice of orbitals often changes a share by 10 to 60% of itself, and typically moves a centre by 0.1 eV, or by 0.3 for an early metal's d and 0.7 for a metal's p."}, "notes": ["Our DFT code projects the states on free atoms' orbitals, made orthogonal by Löwdin's method, and our own script averages over energy, so counts and shares are approximate.", "A shell's centre is the mean energy of the middle 80% of its filled states, over all its element's atoms, and its marks are the means around their 10% and 90% points. Its count includes its share of the bonds, so a formally empty shell has one too.", "Energies are from the Fermi level, and states are counted down to −17 eV. A shell may have gaps between its marks, so its centre is a mean and needn't be a level. Weight in a distant band can pull a mark far out, and the centre too.", "Densities of states are of both spins, and are converged to about 5%, except beside narrow peaks and in dips. Those at the Fermi level are averaged over about 0.1 eV, so beside a steep edge they take in its tail.", "The rest of the states lies in shells that aren't named, such as most elements' outer s, or in no orbital, as between the atoms. Most metals' empty p shells aren't projected on, so their neighbours' counts and shares take in part of that weight.", "The empty d shell of Sr is projected on for the shares, and not for the counts.", "The d shell of Sr is wide enough to take in part of the neighbours' states, so its weight at the Fermi level can be too high."], "structure": {"cell": {"a": 12.401, "b": 4.228, "c": 11.602, "beta": 113.5}, "sites": [["Sr", "4i", 0.109, 0, 0.3951], ["Sr", "4i", 0.2861, 0, 0.8554], ["Al", "4i", 0.0327, 0, 0.9103], ["Al", "4i", 0.3916, 0, 0.3842], ["Si", "4i", 0.4352, 0, 0.1864]], "relaxed_in": "r²SCAN", "starting_structure": "a calculated one from the Alexandria database"}, "values": {"filled_shells": {"Al 3p": {"electrons_per_atom": 2.7, "centre_eV": -2.15, "lower_mark_eV": -6.3, "upper_mark_eV": -0.5}, "Si 3p": {"electrons_per_atom": 3.5, "centre_eV": -2.73, "lower_mark_eV": -5.6, "upper_mark_eV": -1.2}}, "states_at_the_fermi_level_per_eV_per_atom": 0.27, "mean_states_per_eV_per_atom_in_ranges_from_the_fermi_level": {"−1.5 to 0 eV": 0.43, "−0.3 to 0 eV": 0.31, "0 to 0.3 eV": 0.34, "0 to 1.5 eV": 0.53}, "shares_at_the_fermi_level_percent": {"Sr 4d": 44, "Al 3p": 38, "Si 3p": 9, "the rest": 9}, "states_at_the_fermi_level_per_eV_per_atom_of_its_element": {"Sr 4d": 0.3, "Al 3p": 0.25, "Si 3p": 0.12}}, "ground_state": {"method": "r²SCAN", "program": "our DFT code", "energy_above_hull_meV_per_atom": 69, "magnetic_order": "none"}, "notes_on_the_results": {"notes": ["Within 1.5 eV of the Fermi level the density of states, per eV and atom and averaged over about 0.1 eV, is highest (0.66) at +0.45 eV. Within 1.5 eV of the Fermi level it is lowest (0.27) at the Fermi level."]}, "run_times": {"this_property": ["Our DFT code, r²SCAN single point with density of states, 2 runs (10 atoms, 9×9×9 k-mesh, 17×17×17 k-mesh for the density of states): 1.9 min each on 16 vCPUs (AMD EPYC).", "Of these, the runs added for the analysis of the shells (methods run: r²SCAN) used 31 vCPU-minutes.", "Of these, the runs added for the analysis of the Fermi level (methods run: r²SCAN) used 31 vCPU-minutes.", "A calculation may also rest on runs that weren't added for it."]}}